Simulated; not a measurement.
{"formula": "ScMgPtZn", "space_group": "F-43m", "property": "relaxed structure and formation energy", "method": {"name": "r²SCAN", "program": "our DFT code", "known_error": "On alloys and other crystals with few anions or none in our tests, it missed measured formation enthalpies by 0.05 eV per atom and volumes by 1.5% on average. Its competing phases and elements may have used any of our builds. Put on one zero, their energies agreed within 0.13 meV per atom in nine of ten, but about one magnetic run in fifty ended in another state."}, "notes": ["A learned potential took the relaxation's first steps, and DFT finished it. No distortion of lower symmetry was looked for, except any that an order of spins or orbitals brings, so the crystal may be unstable against one.", "The values with spin–orbit coupling rest on a further run, with no atom moved. All the others leave it out. In our tests on six compounds, our DFT code and VASP differed by 0.01 eV per atom on average in the coupling's effect on the formation energy.", "The hull is built from a list of measured and predicted phases of these elements, in the same method. Most of those were relaxed by a learned potential and then loosely by DFT, which in a few left the potential's cell as it was.", "In our tests the cohesive energies of 22 transition metals missed by 0.4 eV per atom on average, and a compound carries its elements' errors in proportion.", "The states at the Fermi level are averaged over about 0.1 eV.", "The formation energy is relative to hcp Sc (ferromagnetic in r²SCAN, unlike the real metal; the moments lower that metal by about 40 meV per Sc atom), hcp Mg, fcc Pt and hcp Zn.", "Our list of phases has no other structure of this formula, so none was compared."], "structure": {"cell": {"a": 6.473}, "sites": [["Sc", "4a", 0, 0, 0], ["Mg", "4b", 0.5, 0.5, 0.5], ["Pt", "4c", 0.25, 0.25, 0.25], ["Zn", "4d", 0.75, 0.75, 0.75]], "relaxed_in": "r²SCAN", "before_relaxation": {"source": "a calculated one from the Open Quantum Materials Database", "space_group": "F-43m", "cell": {"a": 6.512}, "sites": [["Sc", "4a", 0, 0, 0], ["Mg", "4b", 0.5, 0.5, 0.5], ["Pt", "4c", 0.25, 0.25, 0.25], ["Zn", "4d", 0.75, 0.75, 0.75]]}}, "values": {"formation_energy_eV_per_atom": -0.759, "energy_above_hull_meV_per_atom": 32, "cohesive_energy_eV_per_atom": 3.98, "band_gap_eV": 0.0, "states_at_fermi_level_per_eV_per_atom": 0.48, "unenhanced_sommerfeld_coefficient_mJ_per_K2_per_mol_of_atoms": 1.12, "density_g_per_cm3": 8.08, "volume_Å3_per_atom": 16.95, "magnetic_order": "none", "formation_energy_with_spin_orbit_eV_per_atom": -0.747, "band_gap_with_spin_orbit_eV": 0.0, "states_at_fermi_level_with_spin_orbit_per_eV_per_atom": 0.48, "dimensions_of_bonding": 3, "is_polar": false, "nearest_neighbours_Å": {"Mg–Pt": 2.8, "Sc–Pt": 2.8, "Sc–Zn": 2.8}, "neighbours": {"Sc": "4 Pt at 2.80 Å, 4 Zn at 2.80 Å and 6 Mg at 3.24 Å", "Mg": "4 Pt at 2.80 Å, 4 Zn at 2.80 Å and 6 Sc at 3.24 Å", "Pt": "4 Sc at 2.80 Å, 4 Mg at 2.80 Å and 6 Zn at 3.24 Å", "Zn": "4 Sc at 2.80 Å, 4 Mg at 2.80 Å and 6 Pt at 3.24 Å"}, "lowest_mixture_of_other_formulas": [{"formula": "ScPtZn", "space_group": "Cmcm", "share_of_atoms": 0.375, "formation_energy_eV_per_atom": -1.015, "structure_is_from": "the Materials Project"}, {"formula": "Mg3Pt", "space_group": "P6_3cm", "share_of_atoms": 0.25, "formation_energy_eV_per_atom": -0.62, "structure_is_from": "the Materials Project"}, {"formula": "ScZn2", "space_group": "P6/mmm", "share_of_atoms": 0.188, "formation_energy_eV_per_atom": -0.407, "structure_is_by_analogy": true}, {"formula": "ScMgPt", "space_group": "Pnma", "share_of_atoms": 0.188, "formation_energy_eV_per_atom": -0.952, "structure_is_from": "our own calculations"}], "energy_above_that_mixture_meV_per_atom": 32}, "notes_on_the_results": {"notes": ["No lower state came from starting with parallel or opposed spins."]}, "run_times": {"relaxation_and_ground_state": ["The learned potential PET-MAD, first guess at the structure, which DFT may not use (4 atoms): 13 s on 4 vCPUs (Intel Xeon).", "Our DFT code, r²SCAN single point, 7 runs: from 5 s (4 atoms, 8×8×8 k-mesh, light settings) to 18 s (8 atoms, 256 k-points, spin-polarised, light settings) on 4 vCPUs (AMD EPYC), summing to 69 s.", "Our DFT code, r²SCAN relaxation, 2 runs (4 atoms, 4 steps): 6 s (8×8×8 k-mesh) and 14 s (15×15×15 k-mesh) on 4 vCPUs (AMD EPYC).", "Our DFT code, r²SCAN single point with band energies (4 atoms, 9×9×9 k-mesh, bands at 108 k-points): 9 s on 4 vCPUs (AMD EPYC).", "Our DFT code, r²SCAN single point with density of states (4 atoms, 2,000 k-points): 11 s on 4 vCPUs (AMD EPYC).", "Our DFT code, r²SCAN+SOC single point with density of states (4 atoms, 2,000 k-points): 11 s on 16 vCPUs (AMD EPYC).", "Together these used 11 vCPU-minutes."]}}